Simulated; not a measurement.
{"formula": "LaMoO4F", "space_group": "C2/m", "property": "lattice thermal conductivity", "of": {"temperature_K": 600}, "method": {"name": "the phonons' Boltzmann equation with three-phonon, four-phonon and isotope scattering, and wave-like tunnelling between branches, on forces from r²SCAN", "program": "The DFT code, phono3py 4.13 and FourPhonon 1.3, with our own scripts for the force constants", "known_error": "In our tests near 300 K, some in PBEsol, crystals that were too anharmonic for this method or had imaginary modes came out at 0.3 to 4 times the measured value."}, "notes": ["The crystal is taken as perfectly ordered, and any mixing of its elements on one kind of site, as in a solid solution, would usually lower the conductivity, and greatly if their masses differ widely.", "An element's sites are numbered in the order in which the structure lists them.", "Wavevectors q are in the reciprocal axes of the conventional cell.", "The remaining notes are on the crystal's structure and ground state.", "In a wide-gap oxide of Ti, V, Nb, Ta, Mo or W, the gap in r²SCAN is typically 0 to 15% below the measured edge of absorption, by our tests."], "caution": "Some of these results are doubtful; see the notes after them.", "values": {"conductivity_W_per_m_K": null}, "structure": {"cell": {"a": 9.975, "b": 7.667, "c": 7.151, "beta": 107.74}, "sites": [["La", "4i", 0.2054, 0, 0.1101], ["Mo", "4i", 0.3501, 0, 0.7249], ["O", "4i", 0.2674, 0, 0.4719], ["O", "4i", 0.4671, 0, 0.2251], ["O", "8j", 0.2033, 0.3195, 0.157], ["F", "4i", 0.013, 0, 0.8248]], "relaxed_in": "r²SCAN", "starting_structure": "a calculated one from the Alexandria database"}, "ground_state": {"method": "r²SCAN", "program": "dft", "energy_above_hull_meV_per_atom": 29, "magnetic_order": "none"}, "notes_on_the_results": {"notes": ["The conductivity isn't settled, since at 600 K the calculated widths of its phonons are on average 37.8% of their frequencies, counting none as over 100%, and we trust this perturbation theory only up to 8%. Without four-phonon scattering, whose calculated rates are unsure once they are so high, the mean width would be 9.3%. The fitted force constants give no imaginary phonon.", "The solution itself came to 0.70 W/(m K), as a mean over directions. That and the figures below may be far off, and count as no values. In our tests, crystals that were too anharmonic mostly came out at 0.4 to 0.9 times their measured conductivities, but CuI at 4 times. The force constants were fitted to the forces in 100 randomly displaced supercells, with Born charges found by perturbation theory with r²SCAN.", "By direction, the solution came to 0.76 W/(m K) along a, 0.58 along b and 0.76 along c, and its principal values are 0.58, 0.75 and 0.78. The lowest lies along b.", "The heat capacity is 2.06 MJ/(m³ K). In displacements as large as classical thermal motion's, the cubic forces are 21% of the harmonic ones. The strongest bonds set that figure, which says little of a loosely held atom. Over all the modes, most of which carry little heat, the phonons' widths are on average 37.8% of their frequencies, and would be 9.3% without four-phonon scattering. Four-phonon collisions make 66% of the scattering of those that carry the heat.", "Half of the heat is carried by phonons below 121 cm⁻¹, and nine tenths below 873, in a spectrum that reaches 985 and whose widest gap runs from 435 to 772. Half is carried by free paths of over 0.26 nm, in modes that hold 6.0% of the heat capacity. Half is carried by phonons that are faster than 1.8 km/s, and half by those that live longer than 0.15 ps. These medians follow whichever modes still carry the heat, so more scattering can raise them.", "By frequency, in steps of 100 cm⁻¹ from zero, the shares of the heat are 44, 16, 4, 11, 2, 0, 0, 4, 13 and 6%. By branch, counted from the lowest at each wavevector, the first 6 carry 5, 9, 11, 7, 2 and 3%, and the other 36 together 62%.", "These are the 8 modes with the largest shares of the heat on this mesh of 630 wavevectors, each with its number of equivalent wavevectors, its frequency, speed and lifetime, and their joint share: branch 2 at q = (1/5, 0, 0), ×2, 13 cm⁻¹, 2.0 km/s, 5.8 ps, 2.5%; branch 3 at q = (2/5, 0, 1/9), ×2, 37 cm⁻¹, 2.8 km/s, 1.9 ps, 0.9%; branch 3 at q = (1/5, 1/7, 2/9), ×4, 39 cm⁻¹, 4.1 km/s, 0.45 ps, 0.9%; branch 1 at q = (0, 1/7, 1/9), ×4, 14 cm⁻¹, 2.2 km/s, 1.1 ps, 0.8%; branch 4 at q = (1/5, 0, 0), ×2, 36 cm⁻¹, 5.0 km/s, 0.29 ps, 0.7%; branch 38 at q = (1/5, 1/7, 0), ×4, 848 cm⁻¹, 8.4 km/s, 0.12 ps, 0.7%; branch 1 at q = (0, 0, 1/9), ×2, 7 cm⁻¹, 1.4 km/s, 4.2 ps, 0.6%; branch 3 at q = (2/5, 0, 2/9), ×2, 52 cm⁻¹, 2.9 km/s, 1.1 ps, 0.5%. The modes nearest Γ also stand for the longer waves that the mesh misses, so their shares, and those of the lowest frequencies, depend on the mesh. The four-phonon rates are sampled at random, so the lifetime and share of a mode that is scattered mostly that way can be far off.", "It would be 72% higher without four-phonon scattering, the same with one isotope of each element, and the same by relaxation times, which treat every collision as resisting the flow. Tunnelling between modes gives 86% of it, or 0.60 W/(m K), which is left out of the shares of the heat above. In grains of 100 nm, whose walls scatter every phonon, it is 0.70 W/(m K), or 100% as much. That includes 0.60 W/(m K) of tunnelling, which was calculated again with the walls' scattering added to the modes' widths. Of the heat in those grains, tunnelling aside, half is carried below 123 cm⁻¹ and nine tenths below 873, and the lowest three branches carry 25%. With tunnelling, the conductivity within such a grain is 0.76 W/(m K) along a, 0.58 along b and 0.76 along c. Tunnelling isn't calculated again for the mean values without four-phonon scattering and with one isotope of each element, but is held at 0.60 W/(m K).", "By the fitted force constants, the lowest optical mode at Γ is 35 cm⁻¹, moving the atoms mostly along b, with 89% of its kinetic energy on F; and the lowest mode of the waves that double the cell, at the zone-boundary point q = (1, 0, 0), is 24 cm⁻¹, moving the atoms mostly along b, with 41% of its kinetic energy on La, 33% on Mo and 25% on O (12% on O1). Under 40 cm⁻¹ the fit can be off by tens of cm⁻¹, and can hide a weak instability. A mode can be low because its atoms are heavy, so these shares needn't show which atom is held most loosely.", "At 600 K its phonons are strongly damped. Heat then also shifts their frequencies, which is left out, and can change the value by a third or more. The widths and the four-phonon share may be too high, and the conductivity too low, since the crystal has stiff bonds, with phonons up to 985 cm⁻¹, and where such bonds swing, as in a molecular ion, this method can overstate four-phonon scattering.", "A separate calculation of its harmonic spectrum, by frozen waves, found no imaginary mode at its own wavevectors.", "The remaining notes are on the crystal's structure and ground state.", "Another structure of this formula, one built by analogy with a form of SmMoO₄F, in space group P2_1/c, lies 19 meV per atom below the crystal."]}, "run_times": {"this_property": ["Drawing of randomly displaced supercells: 3 s on 4 vCPUs (AMD EPYC).", "r²SCAN single point, 56 runs: from 9 s (70 atoms, 4 k-points) to 21 s (70 atoms, 2×2×2 k-mesh) on 16 vCPUs, summing to 11 min.", "r²SCAN single point, 48 runs: from 13 s (56 atoms, 2 k-points) to 34 s (42 atoms, 2×2×2 k-mesh) on 4 vCPUs (AMD EPYC), summing to 19 min.", "r²SCAN DFPT permittivity and Born charges with their ground state (14 atoms, 45 k-points, further k-points of its own for the field's response): 16 s on 16 vCPUs (AMD EPYC).", "phono3py and FourPhonon, phonon Boltzmann transport with three-phonon scattering and randomly sampled four-phonon processes, after a fit of force constants to given forces (14 atoms, 630 three-phonon q-points): 5.8 min on 16 vCPUs (AMD EPYC).", "Together these used 5.9 vCPU-hours."]}}